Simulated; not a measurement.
{"formula": "Ga2AsP", "space_group": "P-4m2", "property": "point defect", "of": {"defect": "P on Ga's site"}, "method": {"name": "DD-RSH-CAM supercell at one k-point, with the atoms held where r²SCAN left them after a search in PBEsol, and corrected for its size", "program": "VASP 6.6.1, with our DFT code for the band gap and the permittivities, and pydefect 0.10.1 for the correction", "known_error": "This sort of defect wasn't checked systematically, but donors' levels deeper than 0.1 eV were 0.4 eV from measured ones on average, and anion vacancies' 0.2 eV."}, "notes": ["Only the nearest neighbours are listed, so longer bonds may be left out.", "The remaining notes are on the crystal's structure and ground state.", "The gap in r²SCAN is typically 20 to 30% too narrow, by our tests."], "caution": "Some of these results are doubtful; see the notes after them.", "structure": {"cell": {"a": 3.929, "c": 5.559}, "sites": [["Ga", "2g", 0, 0.5, 0.2585], ["As", "1a", 0, 0, 0], ["P", "1c", 0.5, 0.5, 0.5]], "relaxed_in": "r²SCAN", "starting_structure": "an ordered model of a disordered alloy, made by putting other elements into a structure from the Materials Project or the Crystallography Open Database and relaxing it with the learned potential PET-OMat"}, "values": {"host_band_gap_eV": 1.9, "stable_charges": [2, 1, 0, -1], "transition_levels": [{"charges": "+2/+1", "above_valence_band_eV": 0.86, "below_conduction_band_eV": 1.05}, {"charges": "+1/0", "above_valence_band_eV": 1.13, "below_conduction_band_eV": 0.77}, {"charges": "0/-1", "above_valence_band_eV": 1.78, "below_conduction_band_eV": 0.12}]}, "ground_state": {"method": "r²SCAN", "program": "our DFT code", "energy_above_hull_meV_per_atom": 8, "magnetic_order": "none"}, "notes_on_the_results": {"notes": ["Charges from +2 to −2 were calculated, in a supercell of 48 atoms whose images lie 10.4 Å apart. There, at one mean-value k-point, away from Γ, VASP relaxed 18 defect structures with PBEsol, and then, with r²SCAN, the best at each charge that the defect held. A relaxation stops, often at its first step in the second functional, once it is predicted to gain under 4 meV more in the first or 8 meV in the second, and that gain is counted. One that runs out of steps may have up to 50 meV left. The size correction (after Kumagai and Oba) uses a static permittivity of 12.3.", "VASP then ran DD-RSH-CAM on five of the defect's structures and on the perfect cell, with the atoms held. Those are the states that were stable in r²SCAN or might become so, and the hybrid hasn't tested any other charge. The valence-band top is the perfect cell's highest level, moved by r²SCAN's step from its k-point to the true top, and the gap of 1.9 eV is DD-RSH-CAM's by our DFT code. DD-RSH-CAM's share of exact exchange falls from 100% at short range to 10% at long range, which is the inverse of the crystal's electronic permittivity, and is half way between at 0.4 Å.", "As the Fermi level rises through the gap, the defect's charge goes from +2 to +1, then 0, then −1. (+2/+1) lies 0.86 eV above the valence-band top and 1.05 eV below the conduction-band bottom. (+1/0) lies 1.13 eV above the valence-band top and 0.77 eV below the conduction-band bottom. (0/−1) lies 1.78 eV above the valence-band top and 0.12 eV below the conduction-band bottom.", "Counting from the valence-band top, the study from r²SCAN's energies, in HSE06's gap of 1.9 eV, has (+2/+1) at 0.70 eV; (+1/0) at 0.96 eV; (0/−1) at 1.64 eV. That puts (+2/+1) 1.19 eV, (+1/0) 0.93 eV and (0/−1) 0.25 eV below HSE06's conduction-band bottom.", "At a charge of +2, it has 2 P at 2.26 Å and 2 As at 2.37 Å, where Ga had 2 P at 2.38 Å and 2 As at 2.43 Å. At a charge of +1, with one unpaired electron and 76% of the atoms' spin on three P and two As, it has 2 P at 2.32 Å and 2 As at 2.43 Å, where Ga had 2 P at 2.38 Å and 2 As at 2.43 Å. At a charge of 0, it has 2 P at 2.37 to 2.61 Å and 2 As at 2.42 Å, where Ga had 2 P at 2.38 Å and 2 As at 2.43 Å. At a charge of −1, with one unpaired electron and 58% of the atoms' spin on two P, it has 2 P at 2.28 to 2.40 Å and 1 As at 2.36 Å, where Ga had 2 P at 2.38 Å and 2 As at 2.43 Å, and lies 1.0 Å off the site.", "Another form of this crystal is 4 meV per atom lower, so this one may be unstable to a distortion that this supercell can't hold."]}, "run_times": {"this_property": ["Our DFT code, r²SCAN DFPT permittivity and Born charges with their ground state (4 atoms, 245 k-points, 1,183-point k-mesh for the density and further k-points of its own for the field's response): 43 s on 4 vCPUs (AMD EPYC).", "Our DFT code, RPA@r²SCAN dielectric matrix at one q-point with its ground state (4 atoms, 4 k-points, 770 empty bands, 150 eV screening cutoff): 8 s on 4 vCPUs (AMD EPYC).", "Our DFT code, DD-RSH-CAM single point (4 atoms, 108 k-points): 12 s on 16 vCPUs (AMD EPYC).", "Our DFT code, DD-RSH-CAM's screened stand-in single point with band energies (4 atoms, 108 k-points, bands at 1 k-point): 18 s on 16 vCPUs (AMD EPYC).", "Our DFT code, r²SCAN single point (4 atoms, 96 k-points): 5 s on 4 vCPUs (AMD EPYC).", "Our DFT code, HSE06 single point with band energies (4 atoms, 108 k-points, bands at 1 k-point): 13 s on 16 vCPUs (AMD EPYC).", "Our DFT code, r²SCAN single point with band energies (4 atoms, 216 k-points, bands at 4 k-points): 7 s on 4 vCPUs (AMD EPYC).", "Our DFT code, r²SCAN DFPT Γ-point phonons, permittivity and Born charges with their ground state (4 atoms, 245 k-points, 1,183-point k-mesh for the density and further k-points of its own for the field's response): 41 s on 4 vCPUs (AMD EPYC).", "pydefect, finite-size charge corrections, 20 runs: 2 s each on 4 vCPUs (AMD EPYC), summing to 40 s.", "Its runs, timed or not, include those on the perfect crystal, and the semilocal search for the defect's structures."]}}